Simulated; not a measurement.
{"material": "amorphous As₂₆Sb₁₈Ge₁₄Se₄₂", "family": "selector and phase-change alloys", "design": {"base": "Se", "second": "Sb", "second_percent": 18, "third": "Ge", "third_percent": 14, "fourth": "As", "fourth_percent": 26}, "nominal_atomic_percent": {"As": 26.0, "Ge": 14.0, "Sb": 18.0, "Se": 42.0}, "method": "One cell of this glass, which learned potentials quenched from the melt and DFT then relaxed. One cell's values scatter about the glass's. The melts were cooled under a load, which was chosen to bring six trial glasses near their measured densities. So fast a quench leaves more disorder than a real glass has, and the composition may really crystallise or unmix. VASP then calculated the cells in r²SCAN+rVV10 at one k-point, without spin. A cell counts as relaxed if no force is over 0.15 eV/Å. A learned potential proposes how the ions follow a strain or a field, and directions in which it slides are pinned. That can leave one cell's modulus a fifth too high. The moduli are Voigt's averages, an upper bound. Neighbours are counted within 0.4 Å of the sum of their covalent radii but not across four-membered rings, and their means are over the atoms. The mean bond length averages each kind of bond's median. The formation energy is from the elements' crystals and molecules, whose runs had their own cutoff and k-meshes, with no correction. The electrons' responses are plain r²SCAN's. The spectrum is of independent electrons on a finer mesh, with the empty bands raised by HSE06's shift. Tauc's line is fitted where α is 100,000 to 400,000 per cm. The index is at 1550 nm, from that spectrum alone. The index leaves out the defects' absorption, below the Tauc gap or under 0.25 eV in r²SCAN. A nearly gapless cell's index can be a fifth from the others'.", "check_against_measurements": {"summary": "Against measurements on chalcogenide films and glasses, this method's mean error, and its root-mean-square error in a change, were: density 3% low and 4% (32 cases, and 1 with no value); Young's modulus 14% low and 20% (32 cases); index 7% high and 11% (18 cases); dielectric constant κ 4% high and 24% (8 cases, and 2 with no value); Tauc gap 22% low and 29% (27 cases). Over amorphous materials of all sorts, they were 1% high and 2% for 50 bond lengths, and 1% high and 13% for 53 coordination numbers. Between like materials the Tauc gap did no better than predicting no change. There were too few cases to judge dielectric constant κ. No formation energy or thermal conductivity was compared.", "properties": {"density": {"bar": "met", "least_change_taken_as_resolved": "10%"}, "Young's modulus": {"bar": "missed, with an error in a change of 20%, against a bar of 13% and 44% for predicting no change", "least_change_taken_as_resolved": "22%"}, "refractive index": {"bar": "missed, with an error in a change of 11%, against a bar of 3.5% and 22% for predicting no change", "least_change_taken_as_resolved": "13%"}, "mean bond length": {"bar": "missed, with an error in a change of 2.7% among films, against a bar of 2% and 22% for predicting no change", "least_change_taken_as_resolved": "4%"}, "mean coordination number": {"bar": "missed, with an error in a change of 13% (15% among films), against a bar of 10% and 69% for predicting no change", "least_change_taken_as_resolved": "17%"}}, "failed": {"Tauc gap, between like materials": "an error in a change of 29%, against a bar of 9% and 24% for predicting no change"}}, "atoms_in_the_cell": {"As": 26, "Ge": 14, "Sb": 18, "Se": 42}, "density_g_per_cm3": 4.895, "youngs_modulus_gpa": 22.579, "mean_coordination": 2.72, "mean_bond_length_angstrom": 2.522, "formation_energy_ev_per_atom": -0.07, "refractive_index": 3.427, "tauc_gap_ev": 1.057, "bulk_modulus_gpa": 18.217, "shear_modulus_gpa": 8.728, "hse06_gap_between_levels_at_gamma_ev": 1.041, "failures": ["It gave no response to a field. The electrons didn't reach self-consistency."], "structure_from_the_learned_potential": {"cubic_cell_side_angstrom": 14.124, "positions_angstrom": {"As": [[9.324, 13.225, 2.599], [0.012, 4.011, 7.994], [2.773, 8.857, 3.345], [5.897, 0.249, 13.289], [6.092, 12.628, 0.871], [14.103, 0.032, 14.112], [11.085, 2.247, 2.925], [9.051, 2.26, 11.866], [11.085, 0.317, 1.359], [8.49, 3.375, 6.563], [12.196, 7.299, 8.343], [7.7, 11.795, 11.326], [0.385, 6.443, 8.281], [9.041, 10.77, 7.17], [5.37, 8.888, 7.248], [10.432, 11.061, 9.222], [8.97, 9.818, 10.741], [13.06, 13.086, 1.926], [12.283, 4.008, 6.318], [7.879, 1.613, 14.043], [8.504, 12.425, 0.411], [1.266, 10.635, 2.518], [3.815, 1.382, 14.001], [3.87, 5.426, 12.323], [10.493, 3.568, 8.054], [8.408, 9.977, 0.678]], "Ge": [[6.825, 0.132, 3.046], [12.22, 7.815, 5.964], [12.87, 2.324, 10.746], [12.231, 1.572, 6.331], [3.88, 2.16, 2.232], [1.784, 4.478, 11.543], [12.593, 5.272, 12.771], [3.124, 7.21, 13.796], [2.247, 13.743, 0.738], [0.014, 0.49, 3.547], [3.564, 3.47, 8.184], [10.075, 12.857, 11.295], [8.859, 5.148, 0.2], [1.814, 12.417, 9.722]], "Sb": [[12.555, 5.937, 2.522], [7.087, 6.017, 10.93], [14.07, 9.068, 0.696], [4.628, 0.028, 9.776], [7.776, 5.989, 6.935], [10.411, 9.355, 13.038], [3.331, 7.155, 6.835], [13.95, 11.596, 12.528], [3.485, 7.486, 10.541], [5.345, 5.287, 2.301], [12.913, 9.874, 8.872], [10.997, 11.898, 5.698], [6.307, 10.424, 13.208], [3.753, 10.966, 6.73], [6.334, 8.768, 4.737], [7.137, 3.059, 8.878], [10.065, 5.212, 3.869], [7.698, 13.166, 7.14]], "Se": [[11.645, 4.432, 10.696], [8.003, 0.872, 10.127], [2.798, 11.395, 0.811], [13.68, 12.916, 10.252], [5.103, 7.537, 0.95], [8.96, 6.474, 9.147], [11.891, 8.374, 1.948], [8.497, 6.469, 2.15], [13.453, 2.722, 3.116], [4.66, 10.327, 3.507], [3.234, 12.692, 11.594], [11.209, 1.216, 8.443], [0.271, 3.405, 13.019], [5.609, 2.307, 3.806], [10.065, 11.116, 3.413], [1.142, 6.766, 0.93], [12.831, 10.082, 5.509], [2.453, 2.636, 10.148], [10.403, 1.02, 4.929], [13.069, 9.201, 11.316], [11.106, 1.073, 12.169], [2.571, 13.993, 8.147], [5.999, 8.332, 10.811], [10.84, 3.908, 0.244], [5.007, 6.487, 4.69], [1.909, 9.183, 5.588], [9.044, 6.705, 12.557], [4.983, 5.394, 8.404], [11.416, 11.847, 13.307], [0.611, 6.425, 10.695], [13.842, 6.587, 4.73], [6.852, 3.817, 13.918], [2.263, 10.246, 8.829], [9.898, 7.407, 5.338], [2.776, 9.13, 12.465], [2.877, 4.313, 2.198], [14.06, 0.092, 5.903], [5.248, 1.876, 7.462], [1.916, 3.735, 6.469], [2.423, 0.295, 3.162], [6.423, 12.675, 4.913], [5.786, 12.036, 8.596]]}}, "structure_relaxed_by_dft": {"cubic_cell_side_angstrom": 14.219, "positions_angstrom": {"As": [[9.083, 13.273, 2.515], [13.642, 3.945, 8.305], [2.899, 9.149, 3.519], [5.848, 0.818, 13.203], [6.11, 12.818, 0.048], [14.189, 0.019, 0.233], [11.031, 2.191, 2.99], [9.189, 2.406, 12.282], [11.158, 0.176, 1.549], [8.178, 2.159, 7.004], [12.057, 7.485, 8.475], [8.697, 12.215, 10.988], [0.043, 6.344, 8.285], [9.24, 10.581, 7.361], [5.324, 9.037, 7.19], [10.994, 11.124, 9.036], [9.479, 9.93, 10.543], [13.182, 13.122, 2.192], [11.655, 3.816, 6.838], [7.838, 1.844, 0.156], [8.571, 12.743, 0.123], [1.351, 10.714, 2.316], [3.765, 1.606, 0.182], [3.894, 5.342, 12.26], [9.988, 2.815, 8.591], [8.301, 10.293, 0.027]], "Ge": [[6.494, 13.448, 3.29], [12.019, 8.001, 6.046], [13.03, 2.304, 10.989], [11.994, 1.422, 6.51], [4.198, 2.134, 2.545], [1.726, 4.553, 11.449], [12.649, 5.391, 12.733], [3.376, 7.021, 13.968], [2.271, 13.983, 1.018], [14.178, 0.548, 3.765], [2.888, 3.686, 7.81], [11.102, 13.151, 11.295], [9.074, 5.382, 0.021], [1.922, 12.552, 9.889]], "Sb": [[12.697, 6.115, 2.67], [7.384, 5.664, 10.688], [0.32, 8.937, 0.501], [4.712, 14.203, 9.733], [7.406, 4.725, 6.884], [10.626, 9.467, 12.918], [3.847, 7.192, 5.879], [14.192, 11.657, 12.7], [3.657, 7.557, 10.657], [5.958, 5.403, 2.526], [13.298, 9.819, 8.82], [10.715, 11.903, 5.537], [6.585, 11.023, 12.313], [3.594, 11.045, 6.861], [6.623, 9.974, 5.002], [6.238, 2.816, 8.721], [10.026, 5.625, 3.718], [8.121, 12.884, 8.369]], "Se": [[11.685, 4.361, 10.714], [8.058, 1.219, 10.622], [2.996, 11.703, 0.845], [13.859, 13.023, 10.465], [5.291, 7.476, 1.061], [8.962, 5.916, 8.626], [12.33, 8.543, 1.861], [8.723, 6.918, 1.828], [13.335, 2.744, 3.34], [4.584, 10.855, 3.593], [3.353, 13.147, 11.723], [11.162, 0.615, 8.592], [0.244, 3.472, 13.014], [6.193, 1.685, 3.719], [9.678, 11.098, 3.277], [1.406, 6.63, 1.046], [12.706, 10.255, 5.512], [2.343, 2.762, 9.979], [10.176, 1.095, 4.995], [13.405, 9.334, 11.377], [11.267, 1.132, 12.566], [2.598, 14.062, 8.192], [6.263, 7.987, 10.655], [11.02, 4.127, 0.333], [6.214, 6.934, 4.657], [1.77, 9.469, 5.677], [9.243, 6.722, 12.293], [3.986, 5.783, 8.184], [11.67, 11.863, 13.505], [0.544, 6.517, 10.693], [13.673, 6.636, 5.041], [7.014, 4.092, 13.942], [2.534, 10.355, 9.196], [9.793, 7.704, 5.238], [3.172, 9.099, 12.846], [3.503, 4.362, 2.949], [13.867, 0.005, 6.065], [4.472, 2.327, 6.748], [1.025, 3.693, 6.402], [2.422, 0.399, 3.454], [6.625, 12.683, 5.596], [5.77, 11.89, 9.009]]}}, "run_times": ["melt and quench on a learned NEP in LAMMPS, and an anneal on PET-MAD-S 1.6, 6 runs (100 atoms): 1,190 to 1,218 s each on 4 vCPUs (AMD EPYC).", "r²SCAN+rVV10 relaxation in VASP, 6 runs (100 atoms): 751 to 3,841 s each on 16 vCPUs (AMD EPYC).", "r²SCAN response to a field in VASP, 3 runs (100 atoms): 1,718 to 2,807 s each on 16 vCPUs (AMD EPYC, Intel Xeon).", "r²SCAN+rVV10 force constants in VASP, 2 runs (100 atoms): 497 to 682 s each on 16 vCPUs (AMD EPYC).", "r²SCAN+rVV10 elastic constants in VASP, 6 runs (100 atoms): 769 to 1,236 s each on 16 vCPUs (AMD EPYC, Intel Xeon).", "HSE06 levels in VASP, 4 runs (100 atoms): 217 to 424 s each on 16 vCPUs (AMD EPYC).", "r²SCAN optical spectrum in VASP, 4 runs (100 atoms): 470 to 1,241 s each on 16 vCPUs (AMD EPYC).", "r²SCAN+rVV10 force constants in VASP, with no result: 168 s on 16 vCPUs (AMD EPYC).", "r²SCAN response to a field in VASP, with no result: 9,150 s on 16 vCPUs (AMD EPYC)."]}